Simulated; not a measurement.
{"formula": "Rb2Ce2USe6", "space_group": "C2/m", "property": "magnetic ground state among collinear orders", "method": {"name": "r²SCAN+rVV10", "program": "dft", "known_error": "On compounds of Ce, Yb and the actinides in our tests, it told rightly whether a magnet has a net moment or is an antiferromagnet in 29 of 41, and gave moments to 30 of 43 that have no magnetic order. Its competing phases and elements may have used any of our builds. Put on one zero, their energies agreed within 0.13 meV per atom in nine of ten, but about one magnetic run in fifty ended in another state."}, "notes": ["The moments are spins alone, and a site's is that within a sphere whose radius is about 0.4 of its atom's shortest bond.", "A label such as Se1 counts that element's sites, in the structure's order.", "The values with spin–orbit coupling rest on a further run, with no atom moved and the spins started along c. All the others leave it out. A small change in Ce's spin doesn't show that the coupling matters little.", "r²SCAN leaves the 4f electron of trivalent Ce at the Fermi level, which can make an insulator a metal. A partly filled 4f shell has several states in r²SCAN, and a calculation can end in one that is up to 0.1 eV per atom above the lowest.", "A partly filled 5f shell has several states in r²SCAN, and a calculation can end in one that is up to 0.1 eV per atom above the lowest, with another gap and another ranking of the magnetic orders.", "The moments on uranium are the spins alone, without the orbital moment, which opposes the spin and is usually as large or larger. The real moments on uranium, and their order, may be quite different, or they may vanish.", "r²SCAN puts the filled 5f levels of uranium too high and the empty ones too low, so the real gap may be much wider than r²SCAN's.", "The moment on Ce is the spin alone, without the orbital moment, which opposes the spin and is usually larger."], "caution": "Some of these results are doubtful; see the notes after them.", "values": {"magnetic_order": "ferromagnetic", "kind_of_order_is_decided_in_this_method": false, "net_moment_μB_per_formula_unit": 4.0, "magnetisation_T": 0.12, "site_moments_μB": {"Ce": 1.0, "U": 2.0, "Se1": -0.04, "Se2": -0.04}, "with_spin_orbit": {"sizes_of_spin_moments_μB": {"Ce": 1.0, "U": 1.86}, "net_spin_moment_μB_per_formula_unit": 3.88}, "without_it_on_the_same_k_points": {"sizes_of_spin_moments_μB": {"Ce": 1.01, "U": 2.0}, "net_spin_moment_μB_per_formula_unit": 4.0}, "list_of_orders_from_another_structure_or_filling": [{"order": "spins opposed in 2/3 of the U–U pairs at 7.46 Å, 2/3 of the Ce–Ce pairs at 4.31 Å and 1/3 of the Ce–U pairs at 4.31 Å", "energy_meV_per_magnetic_atom": -30}, {"order": "spins opposed in 2/3 of the U–U pairs at 7.46 Å, 2/3 of the Ce–Ce pairs at 4.31 Å and 2/3 of the Ce–U pairs at 4.31 Å", "energy_meV_per_magnetic_atom": -26}, {"order": "spins opposed in none of the U–U pairs at 7.46 Å, all of the Ce–Ce pairs at 4.31 Å and half of the Ce–U pairs at 4.31 Å", "energy_meV_per_magnetic_atom": -22}, {"order": "Ce opposed to U (spins opposed in none of the U–U pairs at 7.46 Å, none of the Ce–Ce pairs at 4.31 Å and all of the Ce–U pairs at 4.31 Å)", "energy_meV_per_magnetic_atom": -21}, {"order": "parallel spins", "energy_meV_per_magnetic_atom": 0}]}, "structure": {"cell": {"a": 7.477, "b": 12.903, "c": 8.365, "beta": 107.69}, "sites": [["Rb", "4g", 0, 0.1701, 0], ["Ce", "4h", 0, 0.3336, 0.5], ["U", "2c", 0, 0, 0.5], ["Se", "4i", 0.2517, 0, 0.304], ["Se", "8j", 0.2269, 0.1613, 0.6965]], "relaxed_in": "r²SCAN+rVV10", "starting_structure": "a calculated one from the Alexandria database"}, "ground_state": {"method": "r²SCAN+rVV10", "program": "dft", "energy_above_hull_meV_per_atom": 25}, "notes_on_the_results": {"notes": ["By their coarse meshes of k-points, the list's energies can be several meV off.", "The magnetic order is undecided, since no other order was obtained on this structure. The values are for the one that reached it.", "This is the lowest state found from 12 collinear starts. The list's distances and energies, per Ce or U atom, are from rougher runs with fewer k-points, on the structure to which parallel spins first relaxed. With the two compared states relaxed and with the full k-points, the lowest of them no longer lies lower. The list leaves out further states, from −21 up.", "Parallel spins gain 30 meV per Ce or U atom by a distortion that changes the crystal's symmetry, to which an opposed start led. Much of that gain may come from another filling of the f orbitals, and not from the atoms' moves. No other order was obtained there, so none is compared with it.", "The list is from before parallel spins gained 30 meV per Ce or U atom, so its differences hold much of that gain, and aren't couplings of the spins."]}}